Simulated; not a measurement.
{"formula": "AgCuCdSnSe4", "space_group": "I-4", "property": "electronic permittivity and Born charges", "method": {"name": "HSE06 perturbation theory, with the ions held, on the structure from r²SCAN+rVV10", "program": "dft", "known_error": "In our tests of HSE06 on 19 crystals without moments, the electronic permittivity was typically 2% from the measured one, and at worst 35% too low."}, "notes": ["HSE06, or a U, can also open a gap in a crystal that is really a metal, and an insulator's response then doesn't apply to it.", "The structure's stability wasn't tested in HSE06.", "The remaining notes are on the crystal's structure and ground state.", "The ground state's two gaps alone don't show whether spin–orbit coupling has inverted the bands.", "r²SCAN+rVV10 puts Cu's and Ag's filled d levels too high, so such a compound's gap is typically 0.6 to 1.1 eV too narrow, and can close."], "caution": "Some of these results are doubtful; see the notes after them.", "structure": {"cell": {"a": 5.824, "c": 12.162}, "sites": [["Ag", "2a", 0, 0, 0], ["Cu", "2c", 0, 0.5, 0.25], ["Cd", "2b", 0, 0, 0.5], ["Sn", "2d", 0, 0.5, 0.75], ["Se", "8g", 0.2362, 0.2599, 0.1341]], "relaxed_in": "r²SCAN+rVV10", "starting_structure": "a calculated one from the Open Quantum Materials Database"}, "values": {"electronic_permittivity": null, "refractive_index": null, "principal_refractive_indices": null, "birefringence": null, "reflectance_below_the_gap": null, "electronic_polarisability_Å3_per_formula_unit": null, "electronic_permittivity_tensor": null, "born_charges_e": null}, "ground_state": {"method": "r²SCAN+rVV10", "program": "dft", "energy_above_hull_meV_per_atom": 24, "magnetic_order": "none"}, "notes_on_the_results": {"notes": ["The numbers that follow are only as calculated, and are too unsure to count as results. The response to a field didn't converge with the k-points of our usual mesh, and no finer one was run.", "Electronic permittivity ε∞, with the ions held: 7.91 in the plane of a and b and 7.55 along c, with a mean of 7.79. Well below the gap and above the vibrations, the mean gives a refractive index of 2.791, and the birefringence is 0.066, with the lower index for a field along c.", "Born charges in e, as means over directions: Ag +1.24, Cu +1.08, Cd +2.33 (principal values +2.10, +2.10 and +2.78), Sn +2.89, Se −1.88 (principal values −2.62, −1.64 and −1.39).", "The crystal has no gap in r²SCAN+rVV10, and a separate run found one of 0.61 eV in HSE06. Band gap in HSE06, with spin–orbit coupling: 0.52 eV, against 0.61 eV without it.", "Where the gap without exact exchange is narrow or closed, as it is here, HSE06's electronic permittivity can be far off."]}, "run_times": {"this_property": ["HSE06 single point (8 atoms, 36 k-points): 19 s on 16 vCPUs (AMD EPYC).", "HSE06 DFPT permittivity and Born charges with their ground state (8 atoms, 36 k-points): 11 min on 16 vCPUs (AMD EPYC).", "Together these used 3.1 vCPU-hours."]}}